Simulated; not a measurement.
{"formula": "MnB2", "space_group": "P6/mmm", "property": "sound speeds, the Debye temperature, and rough estimates of the thermal conductivity", "method": {"name": "Christoffel's equation for sound, starting from the crystal as relaxed in vdW-DF2", "program": "VASP 6.6.1", "run_in": "vdW-DF2", "by_quantity": ["Debye temperature, longitudinal speed of sound, transverse speed of sound: vdW-DF2, from the elastic constants"], "in_general": "The elastic constants, from strained cells in the ground state's own method, give the speeds and the Debye temperature. Cahill's model gives the conductivity of a glass, and Slack's formula a rough one for the crystal, with no scattering calculated and the anharmonicity guessed from Poisson's ratio. In our test on 51 measured crystals, with r²SCAN's elastic constants, Slack's was typically off by a factor of 2.6, either way. The ground state's own program gives the stresses. Our own scripts fit the elastic constants to them, and apply the published formulas."}, "values": {"longitudinal_sound_speed_of_a_polycrystal_in_km/s": 8.51, "shear_sound_speed_of_a_polycrystal_in_km/s": 5.08, "Debye_mean_of_the_sound_speeds_in_km/s": 5.51, "highest_sound_speed_in_any_direction_in_km/s": 9.78, "lowest_sound_speed_in_any_direction_in_km/s": 4.23, "acoustic_impedance_of_a_polycrystal_in_MRayl": 44.9, "Debye_temperature_from_the_elastic_constants_in_K": 818, "least_lattice_thermal_conductivity_at_300_K_by_Cahill's_model_in_W/(m_K)": 1.74, "lattice_thermal_conductivity_at_300_K_by_Slack's_formula_in_W/(m_K)": null}, "structure": {"cell": {"a": 3.001, "c": 3.09}, "sites": [["Mn", "1a", 0, 0, 0], ["B", "2d", "1/3", "2/3", 0.5]], "relaxed_in": "vdW-DF2", "starting_structure": "a measured one from the Crystallography Open Database"}, "notes_on_the_results": {"notes": ["Sound, from the elastic constants by VASP's vdW-DF2: in a polycrystal 8.51 km/s lengthwise and 5.08 in shear, from a bulk modulus of 201 GPa, a shear modulus of 136 GPa and a density of 5.27 g/cm³. Its acoustic impedance is 44.9 MRayl.", "The three waves' speeds in km/s are 9.78, 6.19 and 4.23 along a; 7.31, 4.23 and 4.23 along c. Over all directions they range from 4.23 to 9.78.", "Debye temperature: 818 K, from a mean speed of 5.51 km/s, which is over the single crystal's directions and weights the slowest waves most.", "Cahill's model gives 1.74 W/(m K) at 300 K for the conductivity that its lattice would have as a glass, which is roughly the least that it could have.", "In vdW-DF2 it is a metal, whose electrons carry and scatter heat, so Slack's estimate is left out."]}, "run_times": {"this_calculation": ["The learned potential PET-OMat, finite-difference Hessian to precondition DFT's relaxation, 5 runs (6 atoms): 1 to 8 s each on 4 vCPUs (AMD EPYC), summing to 19 s.", "VASP, vdW-DF2 relaxation in a fixed cell for the elastic constants, 5 runs (6 atoms, 5,324 k-points, spin-polarised): from 84 s (1 step) to 18 min (3 steps) on 16 vCPUs, summing to 37 min.", "Together these used 9.9 vCPU-hours."]}}